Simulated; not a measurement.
{"formula": "K2NiO2", "space_group": "I4/mmm", "property": "surface energy and band edges", "of": {"face": "(1 1 0)", "termination": "K2NiO2, with K2NiO2 at 2.77 Å beneath it as cut"}, "method": {"name": "r²SCAN+U (U = 2.4 eV on Ni) on a slab, with HSE06 for the band edges that are marked so", "program": "dft", "known_error": "Magnets with a gap are untested, and on ten faces of other crystals ionisation energies were on average 0.8 eV too low in r²SCAN and 0.4 eV off in HSE06, and up to 1.7 and 1.1 too low. No slab in those tests had a U."}, "notes": ["The slab was started in the crystal's magnetic order, and no other was tried at the face.", "The moments are sizes, for each element's outermost atoms, however deep those lie. Each is within a sphere whose radius is about 0.4 of its atom's shortest bond, so a change in that bond at the face changes the value by that alone.", "The cut breaks 11.3 K–O (2.79 Å) bonds per nm², for the two new faces together.", "With a U, the d or f electrons at a face may have several states, and no other was sought.", "The slab is bare and stoichiometric. A learned potential (PET-OMat) chose its cut and starting positions, from which r²SCAN+U relaxed it, with its middle held. A reconstruction may have been missed.", "The remaining notes are on the crystal's structure and ground state.", "In our tests on oxides, the gap in r²SCAN with a U missed measured ones by 0.5 eV on average, and was about as often too wide as too narrow.", "r²SCAN+U can choose the wrong magnetic order, or give one to a crystal that really has none."], "caution": "The crystal's structure or ground state is in some doubt; see the notes after the results.", "structure": {"cell": {"a": 3.913, "c": 12.846}, "sites": [["K", "4e", 0, 0, 0.3431], ["Ni", "2a", 0, 0, 0], ["O", "4e", 0, 0, 0.1321]], "relaxed_in": "r²SCAN+U (U = 2.4 eV on Ni)", "starting_structure": "a measured one from the Crystallography Open Database", "slab": {"atoms": 30, "thickness_A": 16.6, "surface_cell": {"a": 5.53, "b": 6.99, "gamma": 113.3}}}, "values": {"surface_energy_J_per_m2": 0.24, "ionisation_energy_eV": 4.82, "electron_affinity_eV": 2.18, "ionisation_energy_hse06_eV": 5.34, "electron_affinity_hse06_eV": 1.37, "gap_at_face_eV": 2.63, "tensile_surface_stress_averaged_over_directions_N_per_m": 0.5, "outer_atoms_move_out_from_slab_middle_A": {"K": -0.02, "Ni": 0.0, "O": -0.06}, "moment_within_spheres_of_topmost_atoms_μB": {"Ni": 1.36}, "their_moment_within_spheres_in_the_crystal_μB": {"Ni": 1.36}}, "ground_state": {"method": "r²SCAN+U", "program": "dft", "energy_above_hull_meV_per_atom": 0, "magnetic_order": "antiferromagnetic"}, "notes_on_the_results": {"notes": ["The remaining notes are on the crystal's structure and ground state.", "The lowest calculated mixture of competing phases rests on the fitted energy of Ni, with which that metal's compounds are usually off by 0.1 eV for each of its atoms, and seldom by over 0.3. Alloys and other metal-rich compounds of Ni are left out in r²SCAN+U, and one of them might lower the mixture."]}, "run_times": {"this_property": ["The learned potential PET-OMat, first guess at the structure, which DFT may not use (10 atoms): 9 s on 4 vCPUs (Intel Xeon).", "The learned potential PET-OMat, screening and relaxations of candidate slabs, 3 runs (at most 96 atoms): from 42 s (1 face) to 4.9 min (13 faces) on 16 vCPUs, summing to 7.3 min.", "r²SCAN+U relaxation in a fixed cell (20 atoms, 9 k-points, spin-polarised, cell with vacuum, 4 steps): 61 s on 4 vCPUs (Intel Xeon 6975P-C).", "r²SCAN+U relaxation in a fixed cell, 5 runs (9 k-points, spin-polarised, cell with vacuum): from 8 s (20 atoms, 5 steps) to 90 s (50 atoms, 5 steps) on 16 vCPUs, summing to 2.7 min.", "r²SCAN+U single point, 7 runs (spin-polarised): from 14 s (10 atoms, 4×4×4 k-mesh) to 53 s (20 atoms, 16 k-points, cell with vacuum) on 4 vCPUs (Intel Xeon), summing to 3.5 min.", "r²SCAN+U single point, 5 runs (spin-polarised, cell with vacuum): from 18 s (30 atoms, 4 k-points) to 52 s (50 atoms, 9 k-points) on 16 vCPUs, summing to 2.3 min.", "r²SCAN+U single point with band energies, 3 runs (spin-polarised, cell with vacuum): from 36 s (30 atoms, 16 k-points, bands at 26 k-points) to 3.1 min (50 atoms, 9 k-points, bands at 20 k-points) on 16 vCPUs, summing to 4.8 min.", "r²SCAN+U single point with band energies (10 atoms, 36 k-points, bands at 1 k-point, spin-polarised): 9 s on 4 vCPUs (Intel Xeon).", "HSE06 single point with band energies (10 atoms, 36 k-points, bands at 3 k-points, spin-polarised): 27 s on 16 vCPUs (AMD EPYC).", "HSE06 single point, 3 runs (spin-polarised, cell with vacuum): from 34 s (20 atoms, 9 k-points) to 2.1 min (30 atoms, 4 k-points) on 16 vCPUs, summing to 3.4 min.", "Together these used 5.9 vCPU-hours.", "These runs were for 3 cuts of its faces together."]}}